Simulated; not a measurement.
{"material": "amorphous Al₁O₀.₆N₀.₆ on Ge", "family": "amorphous insulators on silicon, germanium and other cubic channels", "design": {"channel": "Ge", "host": "Al", "guest": "Al", "share": 0.2, "nitrogen": 0.5}, "what": "one periodic stack of amorphous Al₁O₀.₆N₀.₆ and Ge(001), with two interfaces", "formula": "Al76Ge88N52O52", "method": "A stack is periodic, with two abrupt interfaces on Ge(001), and has no native oxide, interlayer, hydrogen or fixed charge. The insulator has just enough extra anions to take the electrons of the faces' cut bonds. The insulator was melted and quenched between the faces by the learned potential PET-MAD, with every mass set to 25 u, under restraints that keep the channel whole, its back bonds free of anions, the anions apart and the film unpolarised. Then r²SCAN relaxed it for up to about eight steps at one k-point, with the channel's inner planes held, and lined up the two sides by the potentials at their atoms. The insulator's edges are medians over 6 cells of the glass alone, which PET-MAD quenched and r²SCAN relaxed. They are from PBE0 with 1/ε∞ of exact exchange, in one snapshot of PET-MAD's zero-point and 300 K vibrations. The channel's edges are HSE06's at r²SCAN's lattice, with the valence edge raised as spin–orbit coupling raises r²SCAN's. The code is our DFT code, but for the channel's lattice and spin–orbit shift and the glass's ε∞, which are VASP's.", "check_against_measurements": {"summary": "This method failed its check, against internal photoemission from one group on 12 channels and photoemission from seven groups on silicon. Between channels, a change in the insulator's conduction edge over the channel's valence edge was 0.68 eV off (root mean square), where 0.5 was allowed and predicting no change gives 0.70. A change of insulator was 0.69 eV off for electrons, against 0.64, and 0.87 for holes, against 0.92. Without silica, both were about twice as far off as predicting no change. Against internal photoemission, the conduction edges of insulators other than silica lay 0.5 eV too low on silicon, on average, and 0.5 eV too high on germanium. Barriers for holes were 0.7 eV too high on average, and Al₂O₃'s and HfO₂'s on silicon 0.9 to 2.3 eV too high. Nine of the alloy channels weren't compared, SiGe among them. The channel's gap, which the barrier for electrons subtracts, is unchecked, as are the density, the permittivity and the bonds.", "properties": {}}, "caveats": ["The potential feels no long-range field, and it sets where the ions near the interface end up, and so the interface's dipole. Melting eight pairs again in r²SCAN moved their mean barriers by up to 0.7 eV, and the standard errors leave that out.", "A stack has a gap if r²SCAN gives it over 0.3 eV at its one k-point. The others are averaged in, and the mean is unsound if they are the majority.", "By our own rule, a cell is partly crystallised if its cations' strongest Bragg peak is over half a perfect crystal's. Glassy ones have 0.15 to 0.4 of it, and some lie between.", "The hybrid's gaps of these glasses can miss those of real films by about 2 eV either way. Silica's is 9.9 eV against a measured 8.9 (Afanas'ev and Stesmans, 2000)."], "against_photoemission": "This very pair wasn't compared. In the check's Al₂O₃ on Ge, the insulator's conduction edge over the channel's valence edge is 0.58 eV above one group's measured value, and the barrier for holes is 0.48 eV above what follows from that group's gap of the insulator. Nitrogen moves the valence edge, and this design may miss by another amount.", "this_stack": {"electron_barrier_ev": null, "hole_barrier_ev": null, "r2scan_gap_at_one_k_point_ev": 0.106}, "mean_of_all_stacks": {"electron_barrier_ev": null, "hole_barrier_ev": null, "percent_with_a_gap": 20.0}, "partly_crystallised": false, "strongest_bragg_peak_of_the_cations": 0.162, "mean_atom_of_the_channel_faces": {"bonds_to_insulator_anions": 1.812, "bonds_to_insulator_cations": 0.125, "bonds_along_the_face": 0.125, "share_with_under_four_bonds": 0.062}, "largest_force_left_ev_angstrom": 0.041, "quench_ps": 13.8, "structure_from_learned_potential": {"lattice_angstrom": [[11.361, 0.0, 0.0], [0.0, 11.361, 0.0], [0.0, 0.0, 32.988]], "sites_fractional": [["Ge", 0.9723, 0.9886, 0.4416], ["Ge", 0.299, 0.3231, 0.4461], ["Ge", 0.0552, 0.549, 0.4347], ["Ge", 0.1938, 0.7246, 0.4282], ["Ge", 0.5093, 0.0242, 0.4178], ["Ge", 0.7194, 0.2248, 0.4164], ["Ge", 0.5127, 0.5162, 0.4311], ["Ge", 0.7194, 0.7167, 0.4264], ["Ge", 0.1402, 0.3869, 0.3936], ["Ge", 0.3639, 0.1542, 0.3893], ["Ge", 0.1076, 0.8837, 0.3893], ["Ge", 0.3705, 0.6365, 0.3908], ["Ge", 0.6131, 0.3812, 0.3828], ["Ge", 0.8837, 0.1191, 0.3864], ["Ge", 0.6212, 0.8685, 0.3835], ["Ge", 0.8843, 0.6191, 0.3911], ["Ge", 0.0096, 0.2553, 0.3478], ["Ge", 0.2473, 0.0062, 0.348], ["Ge", 0.9959, 0.7518, 0.3449], ["Ge", 0.2557, 0.504, 0.3457], ["Ge", 0.4947, 0.2512, 0.3419], ["Ge", 0.7552, 0.9959, 0.3441], ["Ge", 0.494, 0.7469, 0.3433], ["Ge", 0.7535, 0.5008, 0.3453], ["Ge", 0.125, 0.125, 0.3013], ["Ge", 0.375, 0.375, 0.3013], ["Ge", 0.125, 0.625, 0.3013], ["Ge", 0.375, 0.875, 0.3013], ["Ge", 0.625, 0.125, 0.3013], ["Ge", 0.875, 0.375, 0.3013], ["Ge", 0.625, 0.625, 0.3013], ["Ge", 0.875, 0.875, 0.3013], ["Ge", 0.0, 0.0, 0.2583], ["Ge", 0.25, 0.25, 0.2583], ["Ge", 0.0, 0.5, 0.2583], ["Ge", 0.25, 0.75, 0.2583], ["Ge", 0.5, 0.0, 0.2583], ["Ge", 0.75, 0.25, 0.2583], ["Ge", 0.5, 0.5, 0.2583], ["Ge", 0.75, 0.75, 0.2583], ["Ge", 0.125, 0.375, 0.2152], ["Ge", 0.375, 0.125, 0.2152], ["Ge", 0.125, 0.875, 0.2152], ["Ge", 0.375, 0.625, 0.2152], ["Ge", 0.625, 0.375, 0.2152], ["Ge", 0.875, 0.125, 0.2152], ["Ge", 0.625, 0.875, 0.2152], ["Ge", 0.875, 0.625, 0.2152], ["Ge", 0.0, 0.25, 0.1722], ["Ge", 0.25, 0.0, 0.1722], ["Ge", 0.0, 0.75, 0.1722], ["Ge", 0.25, 0.5, 0.1722], ["Ge", 0.5, 0.25, 0.1722], ["Ge", 0.75, 0.0, 0.1722], ["Ge", 0.5, 0.75, 0.1722], ["Ge", 0.75, 0.5, 0.1722], ["Ge", 0.125, 0.125, 0.1291], ["Ge", 0.375, 0.375, 0.1291], ["Ge", 0.125, 0.625, 0.1291], ["Ge", 0.375, 0.875, 0.1291], ["Ge", 0.625, 0.125, 0.1291], ["Ge", 0.875, 0.375, 0.1291], ["Ge", 0.625, 0.625, 0.1291], ["Ge", 0.875, 0.875, 0.1291], ["Ge", 0.007, 0.0048, 0.0834], ["Ge", 0.2533, 0.2509, 0.0838], ["Ge", 0.9964, 0.5085, 0.0865], ["Ge", 0.2528, 0.7508, 0.0849], ["Ge", 0.4993, 0.0051, 0.0828], ["Ge", 0.7511, 0.2553, 0.0881], ["Ge", 0.5006, 0.4993, 0.0837], ["Ge", 0.7457, 0.7572, 0.0876], ["Ge", 0.1376, 0.3989, 0.0455], ["Ge", 0.3948, 0.1496, 0.0371], ["Ge", 0.1497, 0.8915, 0.0402], ["Ge", 0.3853, 0.633, 0.0393], ["Ge", 0.6421, 0.3829, 0.0426], ["Ge", 0.8907, 0.1552, 0.0453], ["Ge", 0.643, 0.8881, 0.0412], ["Ge", 0.8796, 0.6499, 0.0448], ["Ge", 0.998, 0.3047, 0.0001], ["Ge", 0.3013, 0.9969, 0.9947], ["Ge", 0.008, 0.7741, 0.9999], ["Ge", 0.2198, 0.5513, 0.9989], ["Ge", 0.5508, 0.2586, 0.9911], ["Ge", 0.7517, 0.0514, 0.0044], ["Ge", 0.5569, 0.7195, 0.0017], ["Ge", 0.7748, 0.5088, 0.002], ["N", 0.5852, 0.3937, 0.6944], ["O", 0.3102, 0.6, 0.5274], ["O", 0.2168, 0.4729, 0.7652], ["O", 0.3277, 0.9969, 0.6168], ["N", 0.4761, 0.1156, 0.7177], ["Al", 0.3963, 0.7069, 0.5571], ["O", 0.413, 0.9562, 0.9601], ["N", 0.52, 0.1359, 0.8884], ["Al", 0.4598, 0.007, 0.7622], ["N", 0.7669, 0.0473, 0.7423], ["N", 0.1967, 0.1193, 0.6748], ["O", 0.1636, 0.9126, 0.5553], ["N", 0.5387, 0.5813, 0.5418], ["N", 0.8875, 0.6709, 0.6195], ["N", 0.6981, 0.55, 0.76], ["N", 0.6379, 0.1301, 0.9767], ["Al", 0.0048, 0.9514, 0.8571], ["O", 0.8147, 0.2899, 0.4513], ["Al", 0.6171, 0.046, 0.7131], ["N", 0.3355, 0.2954, 0.7323], ["Al", 0.7983, 0.2645, 0.8516], ["Al", 0.5204, 0.8904, 0.9285], ["Al", 0.6518, 0.1659, 0.6199], ["O", 0.3781, 0.2956, 0.8245], ["Al", 0.9311, 0.5746, 0.6695], ["Al", 0.1543, 0.405, 0.6445], ["O", 0.0539, 0.5227, 0.6403], ["O", 0.0825, 0.9863, 0.809], ["N", 0.2135, 0.1473, 0.5627], ["Al", 0.7621, 0.6761, 0.792], ["O", 0.9627, 0.7122, 0.6923], ["N", 0.4175, 0.429, 0.466], ["Al", 0.006, 0.5896, 0.5945], ["Al", 0.8287, 0.4666, 0.738], ["O", 0.2869, 0.3268, 0.6256], ["Al", 0.9725, 0.7548, 0.8969], ["N", 0.9564, 0.5932, 0.9011], ["Al", 0.031, 0.4889, 0.8624], ["O", 0.1784, 0.4364, 0.8768], ["Al", 0.1562, 0.7227, 0.8257], ["N", 0.5121, 0.3277, 0.9423], ["Al", 0.1742, 0.7833, 0.5971], ["N", 0.5736, 0.896, 0.7393], ["Al", 0.5872, 0.8837, 0.5639], ["N", 0.0353, 0.077, 0.889], ["Al", 0.0193, 0.5444, 0.95], ["N", 0.4812, 0.8661, 0.875], ["O", 0.8142, 0.8939, 0.6609], ["Al", 0.0079, 0.9454, 0.5782], ["N", 0.6509, 0.3307, 0.8409], ["Al", 0.2214, 0.8471, 0.7313], ["Al", 0.8216, 0.2685, 0.5026], ["N", 0.7771, 0.4189, 0.5227], ["N", 0.6834, 0.0775, 0.6651], ["N", 0.7876, 0.2777, 0.6155], ["Al", 0.157, 0.6376, 0.5164], ["O", 0.8204, 0.5911, 0.8307], ["N", 0.9596, 0.1063, 0.6658], ["Al", 0.5331, 0.2222, 0.82], ["N", 0.8697, 0.87, 0.8761], ["O", 0.6901, 0.6979, 0.8927], ["Al", 0.4995, 0.279, 0.7214], ["N", 0.1016, 0.6768, 0.5654], ["N", 0.4241, 0.8672, 0.5467], ["Al", 0.5583, 0.5283, 0.7269], ["O", 0.9687, 0.5298, 0.7417], ["Al", 0.8276, 0.0405, 0.6873], ["N", 0.6764, 0.9431, 0.9165], ["N", 0.7601, 0.2338, 0.9076], ["O", 0.7801, 0.1222, 0.5153], ["O", 0.5267, 0.8752, 0.6562], ["Al", 0.4177, 0.4848, 0.5212], ["O", 0.8234, 0.4685, 0.6827], ["N", 0.1814, 0.7664, 0.4812], ["N", 0.2921, 0.9916, 0.7548], ["O", 0.2834, 0.8261, 0.8193], ["Al", 0.7934, 0.8299, 0.5081], ["Al", 0.99, 0.7858, 0.739], ["N", 0.8372, 0.9092, 0.4605], ["O", 0.1132, 0.3533, 0.6933], ["Al", 0.4925, 0.8001, 0.7042], ["N", 0.3289, 0.8016, 0.6922], ["Al", 0.3674, 0.6246, 0.6582], ["N", 0.0668, 0.0359, 0.4855], ["O", 0.1792, 0.0327, 0.9654], ["O", 0.0721, 0.2769, 0.6201], ["Al", 0.2097, 0.1862, 0.6192], ["O", 0.944, 0.8081, 0.9489], ["Al", 0.6986, 0.3962, 0.6552], ["Al", 0.1092, 0.1812, 0.5137], ["O", 0.0741, 0.582, 0.8225], ["Al", 0.0871, 0.9953, 0.6688], ["Al", 0.8463, 0.1816, 0.7652], ["O", 0.4595, 0.4998, 0.7676], ["O", 0.2675, 0.5122, 0.6751], ["O", 0.9796, 0.2811, 0.5143], ["N", 0.0627, 0.8817, 0.6268], ["Al", 0.094, 0.5692, 0.7694], ["Al", 0.8945, 0.3132, 0.9253], ["Al", 0.2699, 0.2079, 0.8501], ["Al", 0.0443, 0.1316, 0.7918], ["N", 0.1266, 0.7345, 0.7657], ["N", 0.239, 0.2567, 0.4897], ["O", 0.4461, 0.5666, 0.9028], ["N", 0.0487, 0.2658, 0.9474], ["Al", 0.0623, 0.2053, 0.6971], ["O", 0.4571, 0.5288, 0.6208], ["N", 0.5295, 0.0642, 0.8072], ["Al", 0.373, 0.8698, 0.6422], ["O", 0.1328, 0.2207, 0.8256], ["Al", 0.6806, 0.5622, 0.5111], ["Al", 0.7945, 0.4075, 0.5801], ["N", 0.9001, 0.4295, 0.9702], ["N", 0.6389, 0.6013, 0.4554], ["Al", 0.7187, 0.0221, 0.4779], ["N", 0.0904, 0.6445, 0.9852], ["Al", 0.4301, 0.3731, 0.6088], ["O", 0.6931, 0.8125, 0.8145], ["Al", 0.1429, 0.9044, 0.5021], ["Al", 0.5848, 0.6101, 0.9226], ["Al", 0.6675, 0.9261, 0.6378], ["O", 0.9443, 0.4642, 0.5721], ["Al", 0.294, 0.5429, 0.8992], ["N", 0.2101, 0.4924, 0.9469], ["N", 0.6427, 0.9123, 0.5096], ["Al", 0.3582, 0.3898, 0.7798], ["O", 0.6537, 0.5994, 0.9772], ["Al", 0.334, 0.2244, 0.5336], ["Al", 0.2398, 0.9708, 0.8069], ["N", 0.0521, 0.5336, 0.4895], ["O", 0.936, 0.0881, 0.5803], ["Al", 0.799, 0.7375, 0.5796], ["O", 0.4003, 0.3576, 0.5531], ["Al", 0.9552, 0.4402, 0.5194], ["Al", 0.934, 0.1993, 0.6205], ["O", 0.7814, 0.6797, 0.5256], ["N", 0.6449, 0.7606, 0.5954], ["O", 0.5585, 0.293, 0.7716], ["Al", 0.7026, 0.8402, 0.8692], ["Al", 0.6328, 0.344, 0.9003], ["Al", 0.7173, 0.9031, 0.7689], ["O", 0.7915, 0.3325, 0.7635], ["Al", 0.4781, 0.9567, 0.5038], ["N", 0.8693, 0.8796, 0.5558], ["O", 0.0836, 0.8098, 0.8639], ["Al", 0.3126, 0.1311, 0.7167], ["O", 0.4162, 0.0883, 0.5281], ["Al", 0.3169, 0.0044, 0.5645], ["Al", 0.3703, 0.77, 0.8587], ["N", 0.3287, 0.7336, 0.6111], ["N", 0.8919, 0.1614, 0.8203], ["Al", 0.6613, 0.4017, 0.7888], ["O", 0.69, 0.4883, 0.9076], ["O", 0.0753, 0.9037, 0.7131], ["O", 0.6962, 0.4947, 0.6099], ["N", 0.9395, 0.3535, 0.8718], ["Al", 0.1288, 0.1242, 0.929], ["Al", 0.0062, 0.207, 0.8589], ["N", 0.6322, 0.108, 0.4416], ["O", 0.8625, 0.0211, 0.9682], ["O", 0.5024, 0.6444, 0.6942], ["N", 0.6586, 0.0182, 0.5891], ["O", 0.543, 0.2737, 0.6167], ["Al", 0.5853, 0.5994, 0.5966], ["Al", 0.9333, 0.7997, 0.6492], ["Al", 0.657, 0.1082, 0.9204], ["Al", 0.1772, 0.3506, 0.9236], ["Al", 0.7969, 0.031, 0.5604], ["Al", 0.4193, 0.2175, 0.9187], ["O", 0.8428, 0.7909, 0.7606], ["O", 0.4284, 0.9463, 0.4548], ["O", 0.5216, 0.7449, 0.9495], ["O", 0.3089, 0.0568, 0.8444], ["Al", 0.8384, 0.924, 0.9291], ["N", 0.9974, 0.1825, 0.7451], ["Al", 0.7934, 0.5816, 0.8817], ["N", 0.2626, 0.2213, 0.9074], ["Al", 0.2392, 0.4136, 0.7161], ["Al", 0.4662, 0.0177, 0.8546], ["O", 0.2658, 0.6591, 0.8649]]}, "structure_after_r2scan": {"lattice_angstrom": [[11.361, 0.0, 0.0], [0.0, 11.361, 0.0], [0.0, 0.0, 32.988]], "sites_fractional": [["Ge", 0.9667, 0.976, 0.4427], ["Ge", 0.2907, 0.3083, 0.4472], ["Ge", 0.0473, 0.5371, 0.4349], ["Ge", 0.1876, 0.7106, 0.4294], ["Ge", 0.5046, 0.0139, 0.419], ["Ge", 0.7147, 0.2114, 0.418], ["Ge", 0.5035, 0.5012, 0.4316], ["Ge", 0.707, 0.7031, 0.4278], ["Ge", 0.1364, 0.3789, 0.3934], ["Ge", 0.361, 0.1459, 0.3899], ["Ge", 0.1063, 0.8752, 0.3903], ["Ge", 0.3666, 0.6286, 0.3914], ["Ge", 0.6125, 0.3719, 0.3837], ["Ge", 0.8815, 0.1093, 0.3866], ["Ge", 0.6178, 0.8609, 0.3836], ["Ge", 0.8786, 0.6145, 0.392], ["Ge", 0.0057, 0.2499, 0.3481], ["Ge", 0.2436, 0.0016, 0.3482], ["Ge", 0.9922, 0.7476, 0.3455], ["Ge", 0.2516, 0.4989, 0.3458], ["Ge", 0.4909, 0.2462, 0.3426], ["Ge", 0.7509, 0.9905, 0.3446], ["Ge", 0.489, 0.7411, 0.3435], ["Ge", 0.7494, 0.4971, 0.3459], ["Ge", 0.125, 0.125, 0.3013], ["Ge", 0.375, 0.375, 0.3013], ["Ge", 0.125, 0.625, 0.3013], ["Ge", 0.375, 0.875, 0.3013], ["Ge", 0.625, 0.125, 0.3013], ["Ge", 0.875, 0.375, 0.3013], ["Ge", 0.625, 0.625, 0.3013], ["Ge", 0.875, 0.875, 0.3013], ["Ge", 0.0, 0.0, 0.2583], ["Ge", 0.25, 0.25, 0.2583], ["Ge", 0.0, 0.5, 0.2583], ["Ge", 0.25, 0.75, 0.2583], ["Ge", 0.5, 0.0, 0.2583], ["Ge", 0.75, 0.25, 0.2583], ["Ge", 0.5, 0.5, 0.2583], ["Ge", 0.75, 0.75, 0.2583], ["Ge", 0.125, 0.375, 0.2152], ["Ge", 0.375, 0.125, 0.2152], ["Ge", 0.125, 0.875, 0.2152], ["Ge", 0.375, 0.625, 0.2152], ["Ge", 0.625, 0.375, 0.2152], ["Ge", 0.875, 0.125, 0.2152], ["Ge", 0.625, 0.875, 0.2152], ["Ge", 0.875, 0.625, 0.2152], ["Ge", 0.0, 0.25, 0.1722], ["Ge", 0.25, 0.0, 0.1722], ["Ge", 0.0, 0.75, 0.1722], ["Ge", 0.25, 0.5, 0.1722], ["Ge", 0.5, 0.25, 0.1722], ["Ge", 0.75, 0.0, 0.1722], ["Ge", 0.5, 0.75, 0.1722], ["Ge", 0.75, 0.5, 0.1722], ["Ge", 0.125, 0.125, 0.1291], ["Ge", 0.375, 0.375, 0.1291], ["Ge", 0.125, 0.625, 0.1291], ["Ge", 0.375, 0.875, 0.1291], ["Ge", 0.625, 0.125, 0.1291], ["Ge", 0.875, 0.375, 0.1291], ["Ge", 0.625, 0.625, 0.1291], ["Ge", 0.875, 0.875, 0.1291], ["Ge", 0.0071, 0.0021, 0.0842], ["Ge", 0.2527, 0.2482, 0.0845], ["Ge", 0.9957, 0.5063, 0.087], ["Ge", 0.252, 0.7481, 0.0852], ["Ge", 0.4989, 0.0015, 0.0832], ["Ge", 0.7512, 0.2524, 0.0887], ["Ge", 0.4999, 0.496, 0.0844], ["Ge", 0.7457, 0.7543, 0.0881], ["Ge", 0.1291, 0.3875, 0.046], ["Ge", 0.389, 0.1411, 0.0376], ["Ge", 0.1413, 0.8821, 0.0403], ["Ge", 0.378, 0.6226, 0.0396], ["Ge", 0.6337, 0.3716, 0.0429], ["Ge", 0.8839, 0.144, 0.0457], ["Ge", 0.6371, 0.8783, 0.0411], ["Ge", 0.8734, 0.6409, 0.045], ["Ge", 0.9879, 0.2923, 0.0007], ["Ge", 0.2936, 0.9857, 0.997], ["Ge", 0.0028, 0.7596, 0.0006], ["Ge", 0.2116, 0.5358, 0.0], ["Ge", 0.5428, 0.2435, 0.9918], ["Ge", 0.7451, 0.0382, 0.0052], ["Ge", 0.55, 0.7066, 0.0024], ["Ge", 0.7682, 0.496, 0.0038], ["N", 0.5794, 0.3682, 0.6951], ["O", 0.3016, 0.5784, 0.5281], ["O", 0.2189, 0.4551, 0.7651], ["O", 0.3199, 0.973, 0.6171], ["N", 0.4649, 0.0884, 0.7175], ["Al", 0.3887, 0.6853, 0.5573], ["O", 0.4122, 0.9318, 0.9681], ["N", 0.5034, 0.1108, 0.8918], ["Al", 0.4489, 0.9829, 0.763], ["N", 0.7553, 0.0231, 0.7427], ["N", 0.1856, 0.0958, 0.6752], ["O", 0.1545, 0.8914, 0.5563], ["N", 0.5304, 0.5612, 0.5421], ["N", 0.8781, 0.6479, 0.6193], ["N", 0.6918, 0.5314, 0.7598], ["N", 0.6318, 0.1169, 0.978], ["Al", 0.9936, 0.9325, 0.8577], ["O", 0.8124, 0.2708, 0.4531], ["Al", 0.6054, 0.0184, 0.7128], ["N", 0.3292, 0.2725, 0.7322], ["Al", 0.7832, 0.2487, 0.8507], ["Al", 0.5097, 0.8742, 0.9305], ["Al", 0.6404, 0.1407, 0.62], ["O", 0.3668, 0.2722, 0.8246], ["Al", 0.9182, 0.5524, 0.6675], ["Al", 0.1431, 0.3819, 0.6448], ["O", 0.0436, 0.4997, 0.6403], ["O", 0.0683, 0.9676, 0.8096], ["N", 0.2061, 0.1261, 0.5632], ["Al", 0.7545, 0.6539, 0.7923], ["O", 0.951, 0.6855, 0.6927], ["N", 0.4101, 0.413, 0.4664], ["Al", 0.9976, 0.5669, 0.5942], ["Al", 0.8217, 0.4442, 0.7398], ["O", 0.276, 0.3054, 0.6259], ["Al", 0.9622, 0.7361, 0.8976], ["N", 0.9457, 0.5745, 0.9025], ["Al", 0.0173, 0.4708, 0.8624], ["O", 0.1648, 0.4199, 0.8781], ["Al", 0.1448, 0.7034, 0.8257], ["N", 0.5003, 0.3099, 0.9431], ["Al", 0.1666, 0.761, 0.5975], ["N", 0.5628, 0.8709, 0.7406], ["Al", 0.5799, 0.8608, 0.5634], ["N", 0.0205, 0.0589, 0.8903], ["Al", 0.014, 0.5272, 0.9508], ["N", 0.4604, 0.8494, 0.8788], ["O", 0.8044, 0.8685, 0.6616], ["Al", 0.9994, 0.9227, 0.5789], ["N", 0.6327, 0.312, 0.8413], ["Al", 0.2113, 0.8254, 0.7314], ["Al", 0.8144, 0.2477, 0.5042], ["N", 0.7671, 0.3981, 0.5233], ["N", 0.6728, 0.0522, 0.6652], ["N", 0.7769, 0.2551, 0.6166], ["Al", 0.1493, 0.617, 0.5169], ["O", 0.8121, 0.5732, 0.8323], ["N", 0.9487, 0.0822, 0.6667], ["Al", 0.5219, 0.1965, 0.8195], ["N", 0.8603, 0.8516, 0.8777], ["O", 0.6791, 0.68, 0.8937], ["Al", 0.493, 0.251, 0.7209], ["N", 0.0934, 0.6553, 0.5658], ["N", 0.4164, 0.8452, 0.5466], ["Al", 0.556, 0.5052, 0.7258], ["O", 0.9621, 0.5035, 0.7459], ["Al", 0.8162, 0.0158, 0.6878], ["N", 0.6668, 0.9249, 0.9179], ["N", 0.7459, 0.2174, 0.9076], ["O", 0.7714, 0.1025, 0.5169], ["O", 0.5184, 0.849, 0.6571], ["Al", 0.4093, 0.4643, 0.5218], ["O", 0.8171, 0.4446, 0.684], ["N", 0.174, 0.7478, 0.4827], ["N", 0.28, 0.9702, 0.7552], ["O", 0.2705, 0.8073, 0.8202], ["Al", 0.7872, 0.8114, 0.5079], ["Al", 0.9805, 0.76, 0.739], ["N", 0.8318, 0.8966, 0.4613], ["O", 0.1055, 0.3303, 0.6942], ["Al", 0.4815, 0.7762, 0.705], ["N", 0.3192, 0.7793, 0.6926], ["Al", 0.3578, 0.6015, 0.6578], ["N", 0.0607, 0.0183, 0.487], ["O", 0.1762, 0.0174, 0.9649], ["O", 0.0609, 0.2531, 0.6215], ["Al", 0.1999, 0.1641, 0.6196], ["O", 0.9371, 0.7911, 0.9501], ["Al", 0.6938, 0.3721, 0.6561], ["Al", 0.1023, 0.163, 0.5147], ["O", 0.0677, 0.5615, 0.8231], ["Al", 0.0761, 0.9719, 0.6692], ["Al", 0.8294, 0.1614, 0.7653], ["O", 0.4743, 0.4608, 0.7717], ["O", 0.2581, 0.49, 0.6751], ["O", 0.972, 0.2618, 0.5158], ["N", 0.0539, 0.8575, 0.6274], ["Al", 0.0902, 0.5466, 0.77], ["Al", 0.8806, 0.2959, 0.9254], ["Al", 0.2549, 0.1882, 0.8499], ["Al", 0.0278, 0.1115, 0.7918], ["N", 0.1182, 0.7124, 0.7662], ["N", 0.2311, 0.2402, 0.4907], ["O", 0.4343, 0.5439, 0.9053], ["N", 0.0359, 0.2491, 0.9485], ["Al", 0.0512, 0.1831, 0.6973], ["O", 0.449, 0.5052, 0.6211], ["N", 0.5138, 0.0381, 0.8093], ["Al", 0.3647, 0.8466, 0.6426], ["O", 0.1172, 0.2013, 0.8256], ["Al", 0.6725, 0.5421, 0.5114], ["Al", 0.7852, 0.3849, 0.5804], ["N", 0.8902, 0.4141, 0.9718], ["N", 0.6307, 0.5841, 0.4559], ["Al", 0.7119, 0.005, 0.4786], ["N", 0.0832, 0.6284, 0.9867], ["Al", 0.4202, 0.3494, 0.609], ["O", 0.6853, 0.7922, 0.8156], ["Al", 0.1344, 0.8856, 0.503], ["Al", 0.5733, 0.5932, 0.9232], ["Al", 0.6584, 0.9001, 0.6377], ["O", 0.9347, 0.4424, 0.572], ["Al", 0.2822, 0.5233, 0.9], ["N", 0.1983, 0.474, 0.9483], ["N", 0.635, 0.8918, 0.5091], ["Al", 0.3535, 0.3635, 0.7794], ["O", 0.6457, 0.5849, 0.9795], ["Al", 0.327, 0.2026, 0.534], ["Al", 0.2262, 0.9514, 0.8069], ["N", 0.0432, 0.5152, 0.4895], ["O", 0.9274, 0.0648, 0.5815], ["Al", 0.7907, 0.7168, 0.5793], ["O", 0.392, 0.3367, 0.5534], ["Al", 0.9454, 0.4207, 0.5191], ["Al", 0.9231, 0.1754, 0.6214], ["O", 0.7733, 0.6604, 0.5253], ["N", 0.6366, 0.7382, 0.5958], ["O", 0.5528, 0.2553, 0.7709], ["Al", 0.6963, 0.822, 0.8699], ["Al", 0.6193, 0.3283, 0.9001], ["Al", 0.7083, 0.8793, 0.7689], ["O", 0.7763, 0.3125, 0.765], ["Al", 0.4697, 0.9357, 0.5039], ["N", 0.8614, 0.858, 0.5561], ["O", 0.0727, 0.7904, 0.8645], ["Al", 0.3026, 0.1065, 0.7163], ["O", 0.4085, 0.0667, 0.5285], ["Al", 0.3091, 0.9825, 0.5649], ["Al", 0.3522, 0.7554, 0.8611], ["N", 0.3207, 0.7103, 0.6113], ["N", 0.8774, 0.1425, 0.8207], ["Al", 0.6343, 0.3835, 0.7873], ["O", 0.6795, 0.4707, 0.9094], ["O", 0.064, 0.8796, 0.7134], ["O", 0.6873, 0.4713, 0.6109], ["N", 0.9261, 0.3351, 0.8723], ["Al", 0.1172, 0.1067, 0.929], ["Al", 0.991, 0.1874, 0.859], ["N", 0.6262, 0.0966, 0.4436], ["O", 0.8556, 0.0025, 0.9698], ["O", 0.4903, 0.6192, 0.6958], ["N", 0.6502, 0.9937, 0.5893], ["O", 0.5278, 0.2442, 0.6166], ["Al", 0.5772, 0.5765, 0.5968], ["Al", 0.9243, 0.7759, 0.6496], ["Al", 0.6447, 0.0904, 0.921], ["Al", 0.1641, 0.3332, 0.924], ["Al", 0.7887, 0.0089, 0.5612], ["Al", 0.4056, 0.2018, 0.9193], ["O", 0.8353, 0.7682, 0.7617], ["O", 0.4225, 0.9322, 0.4545], ["O", 0.5129, 0.7267, 0.9506], ["O", 0.2914, 0.0366, 0.8457], ["Al", 0.8297, 0.9083, 0.9298], ["N", 0.9821, 0.1644, 0.7451], ["Al", 0.7822, 0.5636, 0.8828], ["N", 0.249, 0.2049, 0.9076], ["Al", 0.2324, 0.3905, 0.7158], ["Al", 0.4482, 0.9972, 0.8565], ["O", 0.2531, 0.6412, 0.8671]]}, "definitions": "The barrier for holes is the channel's valence edge less the insulator's, and that for electrons is the insulator's conduction edge less the channel's. By our own rule, the glass's valence edge passes over one filled level for every 20 anions, which in oxides usually puts it 0.2 to 0.7 eV under the highest, and with nitrogen can put it further. Its conduction edge passes over up to as many empty levels that are spread over fewer than ten atoms.", "notes_on_the_results": {"why_null": "Most of this design's stacks have no gap, so charge can cross their interfaces and pin the line-up. The mean barriers are left null, as are those of each stack with no gap."}, "run_times": ["r²SCAN and HSE06 on the channel's crystal in our DFT code (8 atoms): 44 s on 16 vCPUs (Intel Xeon).", "melt, quench and vibrations of the glass with PET-MAD, 6 runs (132 atoms): 2,852 to 2,933 s each on 4 vCPUs (AMD EPYC).", "r²SCAN relaxation of the glass in our DFT code, 6 runs (132 atoms): 133 to 817 s each on 16 vCPUs (AMD EPYC, Intel Xeon).", "levels of the glass in our DFT code, once with HSE06 and twice with dielectric-dependent PBE0, 6 runs (132 atoms): 118 to 254 s each on 16 vCPUs (AMD EPYC, Intel Xeon).", "melt and quench of the insulator on the channel with PET-MAD, 10 runs (268 atoms): 638 to 1,777 s each on 16 vCPUs (AMD EPYC, Intel Xeon).", "r²SCAN relaxation of the stack in our DFT code, 10 runs (268 atoms): 282 to 607 s each on 16 vCPUs (AMD EPYC, Intel Xeon)."]}